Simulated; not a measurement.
{"formula": "La2CoHfO6", "space_group": "P2_1/c", "property": "band gap and magnetic moments under pressure", "method": {"name": "r²SCAN+U (U = 2.3 eV on Co), from cells of slightly less and more volume with the shape and atoms relaxed, at 0 K", "program": "dft", "known_error": "In our tests of r²SCAN on nine mostly stiff crystals without moments, the gap's dE/d ln V was on average 1.0 eV from the measured one and its dE/dP 7 meV per GPa, though a soft crystal's error per GPa can be many times that, and those tests say nothing of a magnet's slopes."}, "notes": ["The slopes leave out spin–orbit coupling, which can change them.", "The remaining notes are on the crystal's structure and ground state.", "In our tests on oxides, the gap in r²SCAN with a U missed measured ones by 0.5 eV on average, and was about as often too wide as too narrow.", "r²SCAN+U can choose the wrong magnetic order, or give one to a crystal that really has none."], "structure": {"cell": {"a": 5.658, "b": 5.8, "c": 9.842, "beta": 124.79}, "sites": [["La", "4e", 0.2364, 0.0479, 0.7486], ["Co", "2a", 0, 0, 0], ["Hf", "2d", 0.5, 0, 0.5], ["O", "4e", 0.1566, 0.2007, 0.4506], ["O", "4e", 0.2464, 0.7085, 0.4456], ["O", "4e", 0.3518, 0.0332, 0.2535]], "relaxed_in": "r²SCAN+U (U = 2.3 eV on Co)", "starting_structure": "a calculated one from the Alexandria database"}, "values": {"gap_slope_with_pressure_meV_per_GPa": -11.0, "gap_slope_with_log_volume_eV": 1.74, "least_direct_gap_slope_with_log_volume_eV": 1.7, "log_moment_slope_with_log_volume": 0.01, "hydrostatic_bulk_modulus_GPa": 158}, "ground_state": {"method": "r²SCAN+U", "program": "dft", "energy_above_hull_meV_per_atom": 2, "band_gap_eV": 3.47, "band_gap_with_spin_orbit_eV": 3.46, "magnetic_order": "antiferromagnetic"}, "notes_on_the_results": {"notes": ["With 2% less and more volume (steps of 0.02 in ln V), and the shape and atoms relaxed, in the same magnetic order, the pressure changes by +3.31 and −3.02 GPa, which is a bulk modulus of 158 GPa. Each 1% of volume changes a by 0.27%, b by 0.37% and c by 0.32%, and the angles too.", "The r²SCAN+U gap changes by −38 meV when squeezed and by +32 meV when stretched, so dE/d ln V is 1.74 eV and dE/dP is −11.0 meV per GPa.", "The least direct gap changes by −38 meV when squeezed and by +30 meV when stretched, so its dE/d ln V is 1.70 eV and its dE/dP is −10.7 meV per GPa.", "The integral of the spin density's size, which is 0.30 μB per atom, changes by −0.01% when squeezed and by +0.01% when stretched, so d ln m/d ln V is 0.01."]}, "run_times": {"this_property": ["r²SCAN+U relaxation in a fixed cell, 9 runs (40 atoms, 80 k-points, spin-polarised): from 54 s (1 step) to 3.6 min (4 steps) on 16 vCPUs, summing to 17 min.", "r²SCAN+U single point with band energies, 3 runs (40 atoms, 80 k-points, bands at 37 k-points, spin-polarised): 49 to 67 s each on 16 vCPUs (AMD EPYC), summing to 2.9 min.", "Together these used 5.4 vCPU-hours."]}}